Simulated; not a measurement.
{"material": "amorphous SiO₂/largely crystalline HfO₂ with an oxide layer of 50% Be and 50% Tm", "family": "dipole layers between amorphous silica and largely crystalline hafnia", "design": {"dopant": "Be", "codopant": "Tm", "share": 50}, "added_cations_1e14_per_cm2": {"Be": 3.63, "Tm": 3.63}, "method": "Learned potentials made this structure. NEP89 quenched the two films, and PET-MAD relaxed them, and then, with every mass set to 25 u, melted the middle of the stack at 5000 K, held it at 3200 K for 4.5 ps, cooled it to 1400 K in 9 ps and then to 100 K, and relaxed it. r²SCAN in our DFT code at 500 eV (PAW, Γ point, dipole correction) then relaxed it for up to 12 steps, towards 0.12 eV/Å. Atoms tagged 0 stayed where the potentials put them, and those tagged 2 moved as one body. The undoped stacks' and crystalline oxides' values were calculated beforehand in our DFT code, with the same PAW files. A threshold shift is the vacuum step of a blank, which is the same stack with a layer of HfO₂, less this stack's. The learned potential is poor for open 4f shells, so it melted Lu in place of Tm, and only the DFT relaxation tells the two apart. There Tm is trivalent, with its 4f electrons held in the core, so their levels are left out of the gap.", "check_against_measurements": "This method missed its check: for six elements, differences between mean shifts were 0.32 V off, where 0.25 was allowed and predicting no change gives 0.44. That supports a large change's direction, and not its size. The other quantities are unchecked. No measured shift was compared for Be. No measured shift was compared for Tm.", "limits": "There is no silicon channel, gate metal or fixed charge, and the layer was put at the interface by hand. The potentials have no explicit long-range electrostatics. PET-MAD's energies favour large dipoles more than r²SCAN's do, so it probably exaggerates differences between layers. The slab's free faces can set its gap. The melt's height is fixed by an assumed volume for each oxide, which the added thickness mostly repeats.", "note": "This is one small glass. Its step scatters from glass to glass by 0.6 to 1.2 V, depending on the layer, so only the mean of many is a prediction. A state's shares are as our DFT code divides it among the atoms, and another division would give other shares.", "caution": "Some of these results are doubtful; see the notes after them.", "zero_of_the_shifts": "The blank only adds HfO₂ to HfO₂, which should shift nothing, yet its vacuum step lies 0.26 ± 0.05 V from that of the stack with no layer, for an unknown cause. So the zero of these shifts is unsure by about that much, and those from the blank were mostly more negative than the measured ones. This layer's mean shift is negative from the blank and positive from the stack with no layer, so the calculation doesn't show which way it moves a threshold.", "threshold_shift_of_all_cells_V": {"mean": -0.06, "standard_error": 0.083, "cells": 127, "mean_from_the_stack_with_no_layer": 0.203}, "r2SCAN": {"vacuum_step_hafnia_less_silica_eV": -1.063, "slab_gap_eV": 4.168, "highest_filled_state_shares": {"Si": 0.0, "O": 0.96, "Hf": 0.04, "Tm": 0.0, "Be": 0.0}, "lowest_empty_state_shares": {"Si": 0.0, "O": 0.46, "Hf": 0.53, "Tm": 0.01, "Be": 0.0}, "threshold_shift_V": -0.72, "largest_force_left_eV_per_angstrom": 0.064, "dopants": {"Be": {"effective_coordination_number": 3.06, "oxygen_bond_angstrom": 1.571, "share_of_its_oxygens_on_Si": 0.46, "share_of_its_oxygens_on_Hf": 0.69}, "Tm": {"effective_coordination_number": 5.25, "oxygen_bond_angstrom": 2.232, "share_of_its_oxygens_on_Si": 0.57, "share_of_its_oxygens_on_Hf": 0.62}}, "Si_O_Si_bridges": 39, "oxygens_on_one_Si": 18, "O_O_bonds": 0}, "structure_from_the_learned_potentials": {"cell_angstrom": [10.5, 10.5, 28.0], "elements": "Si Si Si O O Si O Si O O O O O Si O Si O Si O O O Si O O Si O O O O O Si Si Si O Si Si O Si O O O O Si O Si O O O O O Si Si O O O Si Si O O O Si O O Si O O O O O O O O O O Hf O Hf Hf Hf O O Hf O O O O O O Hf Hf O Hf Hf O O Hf Hf O O Hf Hf Hf O O O Hf O Hf O Hf Hf O O O O O Hf O O Hf O O O O O O O O O O Hf O O O O O Hf O O Hf O O O Hf Tm Be Tm O Be O Tm O Tm Be Be O O O O O O O", "tags": "011111111000010101011101111100100011001111100111110000000001000010010111211122221121122112212122121221212111221211121122111121211211222121222221111111111111111111", "positions_angstrom": [[6.223, 4.49, 6.38], [5.935, 4.264, 9.434], [8.27, 2.613, 10.442], [4.414, 3.901, 9.794], [0.485, 3.696, 14.623], [1.278, 5.85, 10.558], [0.9, 5.034, 9.19], [4.304, 7.111, 14.104], [8.626, 2.416, 12.013], [4.187, 0.811, 5.729], [7.568, 8.087, 5.831], [6.368, 3.982, 7.908], [7.666, 4.291, 5.632], [3.604, 7.442, 11.117], [9.73, 7.758, 7.312], [3.699, 2.69, 10.648], [4.166, 2.169, 7.924], [9.596, 4.121, 15.542], [9.373, 4.705, 7.566], [8.713, 5.454, 15.188], [4.556, 0.658, 15.455], [10.464, 10.172, 12.827], [4.89, 8.663, 6.184], [6.347, 3.319, 14.126], [8.077, 8.374, 12.296], [6.381, 5.757, 9.766], [6.722, 10.234, 10.641], [2.505, 1.564, 13.869], [3.679, 10.112, 8.023], [10.27, 10.38, 7.04], [7.4, 0.055, 9.232], [9.988, 9.17, 8.054], [6.169, 7.696, 6.64], [6.127, 0.39, 8.205], [6.449, 7.349, 9.84], [5.551, 4.628, 14.724], [9.416, 6.224, 5.283], [9.2, 7.764, 5.778], [0.896, 5.015, 11.873], [8.712, 2.795, 15.309], [2.101, 2.611, 10.637], [0.637, 9.951, 11.331], [1.224, 8.813, 10.303], [8.571, 9.499, 8.731], [10.389, 3.931, 8.579], [5.101, 7.758, 10.649], [8.302, 1.395, 9.416], [9.661, 3.395, 9.968], [2.794, 8.773, 10.673], [7.719, 0.289, 15.174], [9.216, 4.729, 5.936], [3.746, 9.859, 6.403], [6.428, 7.874, 8.264], [5.076, 3.48, 5.774], [2.205, 9.547, 5.862], [0.645, 10.102, 5.707], [0.906, 2.618, 6.037], [0.977, 9.071, 8.674], [0.717, 1.18, 5.235], [6.877, 3.36, 10.388], [3.995, 2.358, 6.303], [5.842, 6.102, 6.342], [2.51, 2.918, 5.911], [4.596, 0.791, 8.686], [4.327, 1.204, 10.214], [0.59, 2.769, 7.657], [10.373, 3.712, 5.36], [0.575, 7.343, 10.596], [10.183, 8.895, 5.012], [8.884, 9.869, 12.471], [6.635, 8.916, 12.936], [2.884, 6.172, 10.433], [9.742, 4.525, 21.166], [4.587, 10.314, 19.299], [9.752, 3.616, 19.09], [1.433, 7.858, 18.354], [0.993, 0.39, 21.459], [6.242, 8.298, 22.556], [2.738, 3.052, 22.558], [6.242, 9.772, 21.167], [3.738, 2.548, 18.04], [0.54, 0.88, 17.722], [6.241, 1.8, 20.974], [2.607, 5.109, 17.384], [8.347, 5.135, 19.212], [4.49, 1.755, 22.931], [0.992, 1.76, 22.932], [1.154, 1.329, 15.894], [4.692, 6.178, 17.605], [9.742, 3.054, 22.559], [2.743, 9.775, 21.173], [0.467, 6.337, 17.724], [6.239, 3.05, 22.558], [0.855, 5.114, 19.367], [0.992, 7.008, 22.932], [9.745, 8.302, 22.56], [2.661, 9.167, 19.01], [2.742, 1.802, 20.973], [7.702, 10.056, 19.192], [4.491, 0.388, 21.458], [4.489, 5.636, 21.452], [7.962, 0.463, 17.4], [6.245, 7.048, 20.969], [4.369, 5.208, 19.276], [7.988, 1.755, 22.93], [4.447, 2.079, 13.853], [5.482, 5.972, 13.766], [4.718, 0.964, 17.507], [7.993, 7.005, 22.925], [0.991, 5.641, 21.456], [6.139, 8.787, 19.069], [0.988, 4.202, 22.985], [6.157, 9.631, 17.142], [1.144, 10.481, 19.404], [7.299, 7.738, 15.424], [4.49, 4.196, 22.98], [6.268, 9.386, 15.035], [4.23, 2.928, 12.144], [9.748, 1.804, 20.975], [2.742, 8.3, 22.558], [2.703, 10.251, 17.302], [6.457, 1.783, 17.41], [10.106, 4.316, 17.102], [9.222, 1.87, 18.181], [7.99, 4.198, 22.981], [6.575, 6.95, 18.221], [9.744, 9.775, 21.172], [0.779, 6.537, 15.73], [9.746, 10.052, 16.96], [6.241, 4.522, 21.166], [2.699, 3.861, 19.006], [7.713, 7.759, 10.806], [4.493, 7.003, 22.925], [2.74, 7.052, 20.972], [9.752, 7.054, 20.972], [4.257, 7.927, 18.379], [7.99, 5.637, 21.454], [9.147, 7.024, 17.461], [2.738, 4.524, 21.17], [7.991, 0.386, 21.459], [4.494, 9.445, 22.983], [7.99, 9.447, 22.984], [0.994, 9.45, 22.988], [7.826, 1.842, 13.842], [2.169, 4.976, 15.341], [8.034, 6.353, 18.309], [0.511, 3.001, 11.848], [6.049, 0.884, 13.132], [7.402, 6.189, 15.628], [6.132, 5.278, 16.124], [2.466, 10.25, 15.156], [4.087, 3.884, 14.892], [9.606, 7.803, 15.168], [6.314, 10.238, 12.083], [0.981, 1.961, 14.509], [0.621, 9.328, 14.067], [8.949, 7.425, 13.205], [3.444, 7.182, 12.734], [4.422, 8.684, 14.538], [3.688, 6.505, 15.487], [1.067, 2.676, 18.749], [10.494, 1.272, 13.321]]}, "structure_after_r2SCAN": {"cell_angstrom": [10.5, 10.5, 28.0], "elements": "Si Si Si O O Si O Si O O O O O Si O Si O Si O O O Si O O Si O O O O O Si Si Si O Si Si O Si O O O O Si O Si O O O O O Si Si O O O Si Si O O O Si O O Si O O O O O O O O O O Hf O Hf Hf Hf O O Hf O O O O O O Hf Hf O Hf Hf O O Hf Hf O O Hf Hf Hf O O O Hf O Hf O Hf Hf O O O O O Hf O O Hf O O O O O O O O O O Hf O O O O O Hf O O Hf O O O Hf Tm Be Tm O Be O Tm O Tm Be Be O O O O O O O", "tags": "011111111000010101011101111100100011001111100111110000000001000010010111211122221121122112212122121221212111221211121122111121211211222121222221111111111111111111", "positions_angstrom": [[6.223, 4.49, 6.38], [5.966, 4.235, 9.442], [8.304, 2.58, 10.392], [4.45, 3.875, 9.809], [0.65, 3.373, 14.315], [1.363, 5.81, 10.496], [0.917, 5.021, 9.149], [4.474, 6.776, 13.897], [8.738, 2.27, 11.915], [4.187, 0.811, 5.729], [7.568, 8.087, 5.831], [6.368, 3.982, 7.908], [7.666, 4.291, 5.632], [3.683, 7.325, 11.024], [9.73, 7.758, 7.312], [3.712, 2.672, 10.645], [4.166, 2.169, 7.924], [9.769, 3.744, 15.273], [9.373, 4.705, 7.566], [8.933, 5.082, 14.9], [4.74, 0.295, 15.247], [10.58, 10.01, 12.698], [4.89, 8.663, 6.184], [6.557, 3.004, 13.896], [8.254, 8.21, 12.171], [6.43, 5.72, 9.754], [6.745, 10.093, 10.552], [2.684, 1.232, 13.659], [3.679, 10.112, 8.023], [10.27, 10.38, 7.04], [7.403, 0.039, 9.185], [9.988, 9.17, 8.054], [6.169, 7.696, 6.64], [6.127, 0.39, 8.205], [6.525, 7.307, 9.804], [5.776, 4.307, 14.479], [9.416, 6.224, 5.283], [9.2, 7.764, 5.778], [1.061, 4.981, 11.834], [8.877, 2.424, 15.105], [2.115, 2.608, 10.607], [0.724, 9.914, 11.21], [1.315, 8.748, 10.247], [8.571, 9.499, 8.731], [10.389, 3.931, 8.579], [5.194, 7.701, 10.658], [8.292, 1.388, 9.349], [9.668, 3.404, 9.953], [2.876, 8.691, 10.676], [7.867, -0.098, 14.993], [9.216, 4.729, 5.936], [3.746, 9.859, 6.403], [6.428, 7.874, 8.264], [5.076, 3.48, 5.774], [2.205, 9.547, 5.862], [0.645, 10.102, 5.707], [0.906, 2.618, 6.037], [0.977, 9.071, 8.674], [0.717, 1.18, 5.235], [6.915, 3.334, 10.399], [3.995, 2.358, 6.303], [5.842, 6.102, 6.342], [2.51, 2.918, 5.911], [4.596, 0.791, 8.686], [4.334, 1.184, 10.217], [0.59, 2.769, 7.657], [10.373, 3.712, 5.36], [0.655, 7.294, 10.568], [10.183, 8.895, 5.012], [8.978, 9.75, 12.371], [6.788, 8.67, 12.789], [2.951, 6.135, 10.228], [9.918, 3.836, 20.875], [4.754, 9.774, 19.03], [9.946, 3.066, 18.79], [1.6, 7.298, 18.204], [1.169, -0.298, 21.168], [6.418, 7.61, 22.264], [2.914, 2.363, 22.267], [6.418, 9.084, 20.875], [3.879, 2.053, 17.703], [0.754, 0.348, 17.442], [6.418, 1.111, 20.682], [2.754, 4.643, 17.07], [8.53, 4.572, 18.916], [4.666, 1.067, 22.64], [1.168, 1.072, 22.64], [1.348, 0.94, 15.667], [4.882, 5.663, 17.337], [9.918, 2.365, 22.267], [2.919, 9.086, 20.881], [0.597, 5.85, 17.495], [6.415, 2.362, 22.266], [1.027, 4.55, 19.075], [1.168, 6.32, 22.64], [9.921, 7.614, 22.269], [2.845, 8.639, 18.714], [2.918, 1.114, 20.681], [7.917, 9.486, 18.932], [4.668, -0.3, 21.166], [4.666, 4.948, 21.16], [8.152, -0.037, 17.171], [6.421, 6.36, 20.678], [4.556, 4.622, 18.97], [8.164, 1.067, 22.638], [4.605, 1.81, 13.7], [5.633, 5.648, 13.515], [4.921, 0.492, 17.29], [8.169, 6.317, 22.634], [1.167, 4.953, 21.164], [6.316, 8.249, 18.802], [1.164, 3.514, 22.693], [6.305, 9.162, 16.926], [1.306, 9.903, 19.113], [7.509, 7.391, 15.213], [4.666, 3.508, 22.688], [6.431, 9.008, 14.857], [4.238, 2.899, 12.146], [9.924, 1.116, 20.683], [2.919, 7.612, 22.267], [2.841, 9.722, 17.007], [6.664, 1.292, 17.264], [10.324, 3.864, 16.816], [9.435, 1.335, 17.865], [8.166, 3.509, 22.689], [6.754, 6.43, 17.976], [9.92, 9.086, 20.88], [0.965, 6.244, 15.539], [9.934, 9.501, 16.611], [6.417, 3.834, 20.875], [2.859, 3.375, 18.664], [7.869, 7.655, 10.675], [4.669, 6.315, 22.633], [2.917, 6.363, 20.68], [9.929, 6.366, 20.681], [4.441, 7.387, 18.13], [8.167, 4.948, 21.162], [9.276, 6.542, 17.222], [2.915, 3.836, 20.878], [8.168, -0.302, 21.167], [4.67, 8.757, 22.692], [8.166, 8.758, 22.692], [1.17, 8.762, 22.697], [8.003, 1.468, 13.654], [2.341, 4.708, 15.007], [8.196, 5.821, 18.067], [0.529, 2.976, 11.862], [6.158, 0.646, 12.957], [7.68, 5.853, 15.418], [6.391, 4.944, 15.857], [2.694, 9.876, 14.871], [4.323, 3.584, 14.783], [9.823, 7.626, 15.078], [6.379, 9.979, 11.972], [1.184, 1.611, 14.307], [0.789, 9.103, 13.847], [9.171, 7.301, 13.065], [3.514, 6.859, 12.599], [4.592, 8.352, 14.297], [3.909, 6.178, 15.302], [1.248, 2.118, 18.481], [10.578, 1.069, 13.224]]}, "notes_on_the_results": {"known_limit": "Where our DFT code holds a lanthanide's 4f shell in the core, it uses pslibrary's PAW files with an added f projector. That projector was set by agreement with VASP, so a repeat in VASP isn't wholly independent. "}, "run_times": ["melt and quench of 2 cells with the learned potential PET-MAD, 64 runs (162 atoms): 2,083 to 5,245 s each on 4 vCPUs (AMD EPYC, Intel Xeon).", "r²SCAN relaxation in our DFT code, 128 runs (162 atoms): 116 to 1,040 s each on 16 vCPUs (AMD EPYC, Intel Xeon).", "HSE06 single point in our DFT code, 4 runs (162 atoms): 441 to 1,067 s each on 16 vCPUs (AMD EPYC, Intel Xeon)."]}